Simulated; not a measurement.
{"formula": "Zr2NiAs2", "space_group": "P6_3/mmc", "property": "Seebeck coefficient against doping and temperature", "of": {"carriers": "holes"}, "method": {"name": "Boltzmann equation at a constant relaxation time, on HSE06's bands with spin–orbit coupling, as our own script fitted them to its levels and r²SCAN's", "program": "The DFT code and BoltzTraP2 26.3.1", "known_error": "In our tests on five undoped semimetals at 300 K, it had the wrong sign in two, and missed the measured coefficients by 8 to 79 μV/K, while it gave another, Fe₂VAl, a false gap of about 1 eV. In later tests with the DFT code on ScAs and WSi₂, whose bands overlap by over 1 eV, it had the right signs, and missed their small coefficients by up to 7 μV/K. Our only test on a doped crystal whose bands overlap by over 0.1 eV in r²SCAN was Cu₃SbSe₄, which is really a semiconductor, and there it missed measured coefficients by up to 370 μV/K. Our checks add no k-points between the lines that a note describes, so a value can occasionally be off by several times what they show, above all where many bands cross near an edge, as in a supercell."}, "notes": ["Each mass is that of one parabolic band with as many holes and the same conductivity or Seebeck coefficient. Those are of the holes alone, and count the undoped crystal's own among them.", "The values without an axis are for grains of all orientations side by side.", "While one sign of carrier conducts, the coefficient depends on how the relaxation time changes with energy, and not on its length. The second set of values has scattering in proportion to the density of states, which in doped crystals missed measurements by more, nearly always falling short, and sometimes had the wrong sign. Among undoped semimetals it had the measured sign in CoSi, NbP, NbAs, TaAs and ScAs, but on r²SCAN's bands not in Fe₂VAl.", "Doping only moves the Fermi level in the static crystal's bands, which is crude at 10²¹ per cm³. Phonon drag and polarons are left out, and whether the crystal can be so doped or so heated isn't calculated."], "caution": "Some of these results are doubtful; see the notes after them.", "values": {"net_doping_per_cm3": [1e+18, 1e+19, 1e+20, 1e+21], "seebeck_coefficient_microvolt_per_K": {"300 K": [-12, -12, -11, -3], "600 K": [-23, -23, -22, -5], "900 K": [-31, -31, -29, -4]}, "seebeck_coefficient_with_scattering_by_density_of_states_microvolt_per_K": {"300 K": [4, 4, 4, -3], "600 K": [6, 6, 5, -6], "900 K": [5, 5, 4, -6]}, "seebeck_coefficient_by_axis_microvolt_per_K": {"a": {"300 K": [-10, -10, -9, -2], "600 K": [-20, -19, -18, -2], "900 K": [-25, -25, -23, 0]}, "c": {"300 K": [-16, -15, -15, -6], "600 K": [-31, -31, -29, -10], "900 K": [-43, -43, -41, -14]}}, "conductivity_over_relaxation_time_1e18_per_ohm_m_s": {"300 K": [130, 130, 130, 110], "600 K": [130, 130, 130, 110], "900 K": [140, 140, 130, 120]}, "conductivity_over_relaxation_time_by_axis_1e18_per_ohm_m_s": {"a": {"300 K": [130, 130, 130, 110], "600 K": [130, 130, 130, 120], "900 K": [140, 140, 130, 120]}, "c": {"300 K": [130, 130, 130, 100], "600 K": [130, 130, 130, 110], "900 K": [140, 140, 130, 120]}}, "undoped_seebeck_coefficient_microvolt_per_K": {"300 K": -12, "600 K": -23, "900 K": -31}, "undoped_seebeck_coefficient_with_scattering_by_density_of_states_microvolt_per_K": {"300 K": 4, "600 K": 6, "900 K": 5}, "undoped_seebeck_coefficient_by_axis_microvolt_per_K": {"a": {"300 K": -10, "600 K": -20, "900 K": -25}, "c": {"300 K": -16, "600 K": -31, "900 K": -43}}, "undoped_conductivity_over_relaxation_time_1e18_per_ohm_m_s": {"300 K": 130, "600 K": 130, "900 K": 140}, "undoped_conductivity_over_relaxation_time_by_axis_1e18_per_ohm_m_s": {"a": {"300 K": 130, "600 K": 130, "900 K": 140}, "c": {"300 K": 130, "600 K": 130, "900 K": 140}}, "undoped_carriers_of_each_sign_per_cm3": {"300 K": 5.9e+20, "600 K": 6.4e+20, "900 K": 7.3e+20}, "fermi_level_below_the_valence_band_top_eV": {"300 K": [0.35, 0.35, 0.37, 0.51], "600 K": [0.36, 0.36, 0.37, 0.51], "900 K": [0.37, 0.37, 0.38, 0.5]}, "conductivity_mass_in_electron_masses": {"300 K": [0.44, 0.44, 0.44, 0.45], "600 K": [0.44, 0.44, 0.44, 0.46], "900 K": [0.45, 0.45, 0.46, 0.48]}, "seebeck_mass_in_electron_masses": {"300 K": [0.93, 0.93, 0.92, 0.88], "600 K": [0.9, 0.9, 0.9, 0.94], "900 K": [0.93, 0.93, 0.93, 1.0]}, "overlap_of_these_bands_eV": 0.67}, "structure": {"cell": {"a": 3.906, "c": 13.258}, "sites": [["Zr", "4f", "1/3", "2/3", 0.6122], ["Ni", "2b", 0, 0, 0.25], ["As", "2a", 0, 0, 0], ["As", "2c", "1/3", "2/3", 0.25]], "relaxed_in": "r²SCAN", "starting_structure": "a calculated one from the Materials Project"}, "ground_state": {"method": "r²SCAN", "program": "dft", "energy_above_hull_meV_per_atom": 0, "magnetic_order": "none"}, "notes_on_the_results": {"notes": ["The bands are r²SCAN's, corrected by a fit to HSE06's own levels at 52 k-points. Near the edges the fit misses a point that is left out of it by about 19 meV, on average.", "The bands have an overlap of 0.67 eV. A narrow gap or an overlap can change much with the method, and these results with it.", "The sums count the calculated bands' states within 1.2 eV of the band edges, with BoltzTraP2's limit on the Fermi function's argument (fd._FD_XMAX) set to 60. For the second set, our script finds the mean squared velocity at each energy in bins of 0.005 meV, on up to eight randomly shifted k-meshes.", "BoltzTraP2 interpolated the bands from 2,119 k-points that symmetry leaves distinct, and misses further points near the edges by about 4 meV. The crystal's lattice planes lie up to 13.3 Å apart, so each k-point near a band edge was put on a line of 12 across the zone, at right angles to those planes. As a check, the sums were repeated with lines of half as many, and with a Fourier series that is smoother from one line to the next, and on a coarser mesh of the interpolated bands, each time with other random shifts. That changes the given tables of Seebeck coefficients and conductivities by 3% or less, with a coefficient's size taken as at least 86 μV/K and at most 500.", "If the real crystal has a gap, even HSE06 may leave it too narrow or closed, since the structure was relaxed without one, which can move the bonds that set it.", "The undoped crystal's own electrons and holes change the coefficient by 10 μV/K or more up to 10²¹ per cm³ at 300 K, up to 10²¹ at 600 K and up to 10²¹ at 900 K, and the second set's often at heavier doping and lower temperature too. Those values, of which some even have their sign reversed, hang on the overlap, and on giving electrons and holes the same relaxation time.", "The undoped values hang on the overlap, and the coefficient above all on the assumption that electrons and holes have the same relaxation time. At 300, 600 and 900 K the two sets disagree even in its sign, so the bands alone don't settle it.", "No doping that was calculated gives the coefficient the carriers' own sign, so they have no power factor."]}, "run_times": {"this_property": ["r²SCAN+SOC single point with band energies, 29 runs (10 atoms, 484 k-points): from 16 s (bands at 4 k-points) to 1.7 min (bands at 93 k-points) on 16 vCPUs, summing to 23 min.", "Gaussian-process model of a hybrid's correction to the bands, 4 runs: 2 to 3 s each on 4 vCPUs (Intel Xeon), summing to 9 s.", "HSE06+SOC single point with band energies, 6 runs (10 atoms, 50 k-points, light settings): from 5.5 min (bands at 6 k-points) to 12 min (bands at 9 k-points) on 16 vCPUs (AMD EPYC), summing to 47 min.", "BoltzTraP2, band interpolation and Boltzmann transport, 4 runs (10 atoms, 18 bands): from 78 s to 2.9 min (both of those: 2,119 irreducible k-points) on 4 vCPUs (AMD EPYC), summing to 8.7 min.", "Together these used 19 vCPU-hours."]}}